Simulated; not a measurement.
{"formula": "LaRh2Bi2", "space_group": "P4/nmm", "property": "magnetic moments under pressure", "method": {"name": "r²SCAN, from cells of slightly less and more volume with the shape and atoms relaxed, at 0 K", "program": "dft", "known_error": "In our tests of r²SCAN on three strongly magnetic metals, the net moment's fall with pressure was within 12% of the measured one in two of them, but three times too small in YFe₂, and in 29 crystals whose d ln m/d ln V was 1 or more, another meta-GGA found no magnetic order in half, and typically differed by a factor of two in the rest."}, "notes": ["The values leave out spin–orbit coupling.", "The remaining notes are on the crystal's structure and ground state.", "The magnetic orders were compared without spin–orbit coupling, which is strong on Rh, and can change which is lowest."], "caution": "Some of these results are doubtful; see the notes after them.", "structure": {"origin_choice": 2, "cell": {"a": 4.683, "c": 10.774}, "sites": [["La", "2c", 0.25, 0.25, 0.2395], ["Rh", "2a", 0.75, 0.25, 0], ["Rh", "2c", 0.25, 0.25, 0.6267], ["Bi", "2b", 0.75, 0.25, 0.5], ["Bi", "2c", 0.25, 0.25, 0.8703]], "relaxed_in": "r²SCAN", "starting_structure": "a guess, made by putting other elements into another crystal's structure, and relaxing or resizing it with learned potentials"}, "values": {"log_moment_slope_with_log_volume": 2.04, "hydrostatic_bulk_modulus_GPa": 104}, "ground_state": {"method": "r²SCAN", "program": "dft", "energy_above_hull_meV_per_atom": 26, "magnetic_order": "ferromagnetic", "kind_of_order_is_decided_in_this_method": false}, "notes_on_the_results": {"notes": ["With 2% less and more volume (steps of 0.02 in ln V), and the shape and atoms relaxed, in the same magnetic order, the pressure changes by +2.18 and −1.97 GPa, which is a bulk modulus of 104 GPa. Each 1% of volume changes a by 0.39% and c by 0.22%.", "The integral of the spin density's size, which is 0.11 μB per atom, changes by −4.22% when squeezed and by +3.96% when stretched, so d ln m/d ln V is 2.04. The net moment changes by −0.022 and +0.019 μB per formula unit.", "Its elastic constants didn't settle whether the structure is mechanically stable, and these results are for it with its symmetry kept.", "The remaining notes are on the crystal's structure and ground state.", "Another structure of this formula, one from Alexandria in space group P2_1/m, lies 12 meV per atom below the crystal.", "The magnetic order is undecided, since the lowest states are too close to rank with confidence. DFT often gives a metal weak moments that the real one lacks, so this one's may not be real."]}, "run_times": {"this_property": ["r²SCAN relaxation in a fixed cell, 5 runs (10 atoms, 384 k-points, spin-polarised): from 25 s (1 step) to 71 s (4 steps) on 16 vCPUs (Intel Xeon), summing to 3.9 min."]}}